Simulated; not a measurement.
{"formula": "MgZr6Zn2", "space_group": "C2/m", "property": "optical response and colour of a metal", "method": {"name": "r²SCAN", "program": "dft", "known_error": "In our tests on 21 metals, its reflectance near 633 nm missed the measured one by 4 percentage points in the median, but by 19 to 28 in copper, TiN and AuAl₂, and in an earlier test by 38 in VN."}, "notes": ["The spectrum is that of independent particles, without local fields or spin–orbit coupling. The free electrons' damping isn't calculated, but taken as 0.1 eV. The transitions between bands are smeared by 0.1 eV, and their lifetimes, which would smooth peaks and dips, are left out.", "A reflectance is a flat surface's at normal incidence, and the colour is that of its mirror reflection in daylight. They and ε are means over polarisations. The film is free-standing and has that mean ε, and the sunlight is AM1.5G. The sphere is far smaller than the wavelength, and a value for a range is a mean over photon energy.", "The lowest plasmon is taken as the first energy at which ε₁ rises through zero with an ε₂ under 2, or under 5 if that zero is sharp. The strongest peak of energy loss can lie far higher. Over 8 eV ε₁ often grazes zero, so the plasmon can be many eV wide, and another zero could have counted. Its energy hasn't been tested against measurement."], "structure": {"cell": {"a": 11.566, "b": 3.219, "c": 10.534, "beta": 106}, "sites": [["Mg", "2a", 0, 0, 0], ["Zr", "4i", 0.0275, 0, 0.3495], ["Zr", "4i", 0.3116, 0, 0.4029], ["Zr", "4i", 0.3197, 0, 0.121], ["Zn", "4i", 0.3631, 0, 0.8154]], "relaxed_in": "r²SCAN", "starting_structure": "a calculated one from the Alexandria database"}, "values": {"unscreened_plasma_energy_of_free_electrons_eV": 2.86, "least_unscreened_plasma_energy_over_polarisations_eV": 2.62, "polarisation_of_plasmon_and_onset": "in the direction in which the crystal conducts best", "lowest_plasmon_eV": 15.35, "interband_onset_eV": null, "reflectance_percent": {"450 nm": 56, "550 nm": 57, "633 nm": 57, "650 nm": 56}, "permittivity_at_633_nm": {"ε1": -0.43, "ε2": 23}, "interband_ε2": {"0.5 eV": 91, "0.75 eV": 65, "1 eV": 43, "1.25 eV": 35, "1.5 eV": 28, "2 eV": 23, "3 eV": 17, "5 eV": 7.8}, "plasmonic_quality_−ε1/ε2_at_633_nm": 0.02, "colour_CIELAB": {"L*": 80, "a*": 1, "b*": 1, "C*": 1}, "sunlight_absorbed_by_an_opaque_piece_percent": 39, "daylight_through_a_10_nm_film_percent": 20, "width_of_hyperbolic_range_eV": 0.0, "absorption_of_a_small_sphere_in_water_um2_per_um3": {"400 to 700 nm": 13, "700 to 1350 nm": 4.7}, "mean_interband_ε2_from_800_to_2500_nm": 49}, "ground_state": {"method": "r²SCAN", "program": "dft", "energy_above_hull_meV_per_atom": 87, "magnetic_order": "none"}, "notes_on_the_results": {"notes": ["The free electrons' plasma energy is 2.86 eV (3.1 along b, 2.9 at 52° from c and 2.6 at 36° from a). The plasmon is given for light polarised in the direction in which the crystal conducts best. That polarisation's ε₁ first rises through zero at 1.85 eV, but with an ε₂ of 24 that is too damped to count as a plasmon. The lowest zero that is sharp, or has little loss, is the plasmon at 15.35 eV.", "For light polarised in the direction in which the crystal conducts best, the ε₂ of the transitions between bands is already over 1 at 0.3 eV, the lowest energy that is looked at, so no onset is given. A clear window, in which it stays under 1 just above the plasmon, is looked for only where the plasmon lies under 5 eV.", "At 633 nm, by axis, ε is −3.8 + 22i at 32° from c, −0.09 + 25i along b and 2.6 + 23i at 48° from a. Depending on the polarisation, the reflectance runs from 54 to 58%, a contrast of 4 points.", "The absorption of a small sphere of it in water has no strong, clear peak between 0.5 and 5 eV, but rises to 68 μm² per μm³ by 5 eV. The sphere's plasmon needs ε₁ near −3.5 and a small ε₂.", "From 2.32 eV to 2.71 eV, ε₁ is negative for one polarisation and positive for another, and that is the widest of several such stretches. But to count as hyperbolic it has to be larger in size than ε₂ in both, and no such range is 0.05 eV wide. Within that stretch it comes nearest at 2.52 eV, where ε is −3.4 + 21i perpendicular to the ab plane and 1.5 + 18i along a."]}, "run_times": {"this_property": ["r²SCAN single point with independent-particle optics (9 atoms, 400 k-points, 139 bands, k·p interpolation between the k-points): 43 s on 16 vCPUs (AMD EPYC)."]}}